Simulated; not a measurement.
{"formula": "SbAs", "space_group": "C2/m", "property": "one free layer's structure and bands, and the energy to peel it off the crystal", "method": {"name": "r²SCAN+rVV10, with HSE06 for the gap that is marked so", "program": "dft", "known_error": "In our tests its exfoliation energies lay within the wide scatter of measurements for three crystals and 35% under the one measurement for a fourth, the gaps of 11 monolayers were on average a fifth narrower than tunnelling spectra give on a substrate (which itself narrows them), and the ionisation energies of three dichalcogenides were within 0.15 eV of the usual values on a substrate, so that with the narrow gaps their affinities came out 0.4 to 0.6 eV too large, while wide-gap BN's ionisation energy was 1.5 eV too small. Those tests were all without HSE06."}, "notes": ["X lies along the layer's a, and Y along its b.", "The layer's other figures leave out spin–orbit coupling.", "The layer was relaxed with about 14 Å of vacuum between its images, keeping its symmetry, and wasn't tested for distortions or unstable vibrations. Its cell is converged to about 0.3% by its stress, with any steps made between relaxations in fixed cells.", "The space group and the ground state are the bulk crystal's, as are the sizes of the errors in the later notes, though their warnings about the method hold for the layer too."], "caution": "Some of these results are doubtful; see the notes after them.", "structure": {"free_layer": {"layer_group_in_its_standard_setting": "p2/m11", "cell": {"a": 3.931, "b": 4.85, "gamma": 90.0}, "columns": ["element", "x", "y", "height_Å"], "atoms": [["Sb", 0.0, 0.9188, -1.378], ["Sb", 0.0, 0.0812, 1.378], ["As", 0.5, 0.5463, -1.198], ["As", 0.5, 0.4537, 1.198]], "relaxed_in": "r²SCAN+rVV10"}, "bulk_crystal": {"cell": {"a": 11.753, "b": 3.977, "c": 4.683, "beta": 91.81}, "sites": [["Sb", "4i", 0.1198, 0, 0.0861], ["As", "4i", 0.3969, 0, 0.5321]], "relaxed_in": "r²SCAN+rVV10", "starting_structure": "a calculated one from the Alexandria database"}}, "values": {"exfoliation_energy_meV_per_Å2": 29.0, "exfoliation_energy_meV_per_atom": 135, "layer_band_gap_eV": 0.62, "layer_gap_is_direct": false, "layer_least_direct_gap_eV": 0.82, "layer_valence_top_at": "a point 0.8 of the way from Γ to Y", "layer_conduction_bottom_at": "Γ", "layer_band_gap_hse06_eV": 0.92, "layer_band_gap_with_spin_orbit_eV": 0.6, "layer_ionisation_energy_eV": 4.4, "layer_electron_affinity_eV": 3.78, "layer_magnetic_order": "none", "layer_thickness_between_outermost_nuclei_Å": 2.76, "layer_strain_when_freed_percent": {"least": -1.1, "greatest": 3.6}, "layer_spacing_in_the_crystal_Å": 5.87, "shortest_contact_between_layers_Å": 3.76}, "ground_state": {"method": "r²SCAN+rVV10", "program": "dft", "energy_above_hull_meV_per_atom": 28, "magnetic_order": "none"}, "notes_on_the_results": {"notes": ["Where the edges lie is less sure than the gap, since other valleys may come close.", "In HSE06, by the DFT code, at the same positions and without spin–orbit coupling, the layer's gap is 0.92 eV, indirect by 0.12 eV. The crystal's gap in HSE06 is zero.", "In the DFT code's r²SCAN+rVV10, the layer's gap is 0.60 eV with spin–orbit coupling and 0.62 eV without.", "The shortest contact between the crystal's layers is Sb–Sb, which may be partly a chemical bond, unlike those in the van der Waals crystals of our tests.", "The remaining notes are on the crystal's structure and ground state.", "The crystal lies 28 meV per atom above another structure of this formula, one from the Materials Project in space group R3m."]}, "run_times": {"this_property": ["r²SCAN+rVV10 single point, 6 runs (4 atoms, 2,016 k-points): 19 to 35 s each on 16 vCPUs (Intel Xeon), summing to 2.8 min.", "r²SCAN+rVV10 single point, 3 runs (4 atoms, cell with vacuum): from 11 s (56 k-points) to 20 s (168 k-points) on 4 vCPUs (Intel Xeon), summing to 45 s.", "r²SCAN+rVV10 relaxation in a fixed cell, 5 runs (4 atoms, 168 k-points, cell with vacuum): from 11 s to 17 s (both of those: 6 steps) on 16 vCPUs (Intel Xeon), summing to 70 s.", "r²SCAN+rVV10 single point with band energies, 2 runs (4 atoms, 56 k-points, bands at 136 k-points, cell with vacuum): 7 to 13 s each on 16 vCPUs (Intel Xeon).", "r²SCAN+rVV10 single point with band energies, 4 runs (4 atoms, 56 k-points, cell with vacuum): from 15 s (bands at 11 k-points) to 20 s (bands at 33 k-points) on 4 vCPUs (Intel Xeon), summing to 74 s.", "HSE06 single point with band energies, 2 runs (4 atoms): 22 s (144 k-points, bands at 9 k-points) and 33 s (70 k-points, bands at 6 k-points) on 16 vCPUs (Intel Xeon).", "r²SCAN+rVV10+SOC single point with band energies (4 atoms, 40 k-points, bands at 14 k-points, cell with vacuum): 11 s on 16 vCPUs (Intel Xeon).", "Together these used 94 vCPU-minutes."]}}